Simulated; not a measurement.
{"material": "amorphous SiO₂/largely crystalline HfO₂ with an oxide layer of 75% Ti and 25% Pr", "family": "dipole layers between amorphous silica and largely crystalline hafnia", "design": {"dopant": "Ti", "codopant": "Pr", "share": 25}, "added_cations_1e14_per_cm2": {"Pr": 1.81, "Ti": 5.44}, "method": "Learned potentials made this structure. NEP89 quenched the two films, and PET-MAD relaxed them, and then, with every mass set to 25 u, melted the middle of the stack at 5000 K, held it at 3200 K for 4.5 ps, cooled it to 1400 K in 9 ps and then to 100 K, and relaxed it. r²SCAN in our DFT code at 500 eV (PAW, Γ point, dipole correction) then relaxed it for up to 12 steps, towards 0.12 eV/Å. Atoms tagged 0 stayed where the potentials put them, and those tagged 2 moved as one body. The undoped stacks' and crystalline oxides' values were calculated beforehand in our DFT code, with the same PAW files. A threshold shift is the vacuum step of a blank, which is the same stack with a layer of HfO₂, less this stack's. The learned potential is poor for open 4f shells, so it melted La in place of Pr, and only the DFT relaxation tells the two apart. There Pr is trivalent, with its 4f electrons held in the core, so their levels are left out of the gap.", "check_against_measurements": "This method missed its check: for six elements, differences between mean shifts were 0.32 V off, where 0.25 was allowed and predicting no change gives 0.44. That supports a large change's direction, and not its size. The other quantities are unchecked. No measured shift was compared for Pr. Measured with Ti alone, in other stacks: about +0.25 V for 1 nm of its oxide (Maeng et al., Applied Physics Letters 96, 082905, 2010).", "limits": "There is no silicon channel, gate metal or fixed charge, and the layer was put at the interface by hand. The potentials have no explicit long-range electrostatics. PET-MAD's energies favour large dipoles more than r²SCAN's do, so it probably exaggerates differences between layers. The slab's free faces can set its gap. The melt's height is fixed by an assumed volume for each oxide, which the added thickness mostly repeats.", "note": "This is one small glass. Its step scatters from glass to glass by 0.6 to 1.2 V, depending on the layer, so only the mean of many is a prediction. A state's shares are as our DFT code divides it among the atoms, and another division would give other shares.", "caution": "Some of these results are doubtful; see the notes after them.", "zero_of_the_shifts": "The blank only adds HfO₂ to HfO₂, which should shift nothing, yet its vacuum step lies 0.26 ± 0.05 V from that of the stack with no layer, for an unknown cause. So the zero of these shifts is unsure by about that much, and those from the blank were mostly more negative than the measured ones. This layer's mean shift is negative from the blank and positive from the stack with no layer, so the calculation doesn't show which way it moves a threshold.", "threshold_shift_of_all_cells_V": {"mean": -0.144, "standard_error": 0.068, "cells": 127, "mean_from_the_stack_with_no_layer": 0.122}, "r2SCAN": {"vacuum_step_hafnia_less_silica_eV": -1.862, "slab_gap_eV": 3.464, "highest_filled_state_shares": {"O": 0.95, "Si": 0.01, "Hf": 0.01, "Ti": 0.01, "Pr": 0.02}, "lowest_empty_state_shares": {"O": 0.25, "Si": 0.0, "Hf": 0.11, "Ti": 0.65, "Pr": 0.0}, "threshold_shift_V": 0.245, "largest_force_left_eV_per_angstrom": 0.08, "dopants": {"Pr": {"effective_coordination_number": 5.83, "oxygen_bond_angstrom": 2.437, "share_of_its_oxygens_on_Si": 0.18, "share_of_its_oxygens_on_Hf": 0.73}, "Ti": {"effective_coordination_number": 4.25, "oxygen_bond_angstrom": 1.854, "share_of_its_oxygens_on_Si": 0.29, "share_of_its_oxygens_on_Hf": 0.62}}, "Si_O_Si_bridges": 43, "oxygens_on_one_Si": 10, "O_O_bonds": 0}, "structure_from_the_learned_potentials": {"cell_angstrom": [10.5, 10.5, 29.0], "elements": "O O O O Si O Si O O O O O Si O O Si Si Si O Si Si O O O Si O Si O O Si O O O Si O O O O O Si Si O O Si O O O O O Si Si O O O O O O Si Si O Si O O O Si Si O O Si O O Si O O Hf Hf O O O O O O O O O Hf Hf O Hf O Hf Hf Hf Hf O O Hf O Hf O O O O O O O O Hf Hf O Hf Hf Hf O O O Hf O O O O O O Hf O Hf O O O O O O Hf Hf O O O Hf O O O O Hf Hf Ti Pr O O Pr O O Ti O O Ti O O O O O O O O Ti Ti Ti O", "tags": "10110000110111101011100100001110110111110001000101110100000011100101001011211212112221121211122221221211121222221122222121121111121221211112221211111111111111111111111", "positions_angstrom": [[6.916, 8.03, 13.372], [8.443, 6.073, 7.804], [6.373, 5.14, 12.049], [5.807, 10.255, 12.301], [9.724, 2.888, 8.285], [2.887, 0.908, 7.99], [4.263, 3.494, 6.957], [10.034, 6.24, 5.794], [2.499, 0.923, 10.627], [5.418, 1.793, 10.477], [4.219, 4.968, 6.291], [10.17, 6.68, 10.09], [1.595, 1.126, 12.017], [3.103, 6.521, 10.714], [1.124, 4.988, 11.358], [7.697, 0.242, 5.815], [4.72, 3.204, 9.942], [8.454, 5.959, 6.171], [7.86, 1.086, 11.53], [2.749, 5.117, 11.465], [2.327, 3.721, 13.871], [3.634, 6.554, 8.152], [2.22, 6.694, 5.988], [1.165, 9.478, 9.725], [1.938, 1.7, 6.903], [7.77, 4.581, 5.58], [6.352, 8.117, 6.074], [4.83, 7.526, 5.93], [5.482, 6.948, 10.051], [6.385, 0.534, 10.979], [7.889, 5.816, 10.182], [3.028, 2.708, 6.201], [8.92, 8.858, 9.048], [9.164, 5.725, 9.214], [8.655, 2.882, 7.098], [9.251, 1.861, 9.436], [7.481, 2.147, 19.397], [2.996, 4.981, 13.059], [3.614, 3.852, 10.924], [9.141, 2.015, 11.034], [7.491, 9.409, 8.458], [9.236, 10.458, 5.371], [0.541, 7.594, 7.889], [2.564, 10.338, 9.377], [6.641, 9.567, 5.342], [3.904, 3.24, 8.55], [10.012, 4.357, 8.92], [6.662, 10.011, 9.745], [6.643, 8.289, 7.657], [3.944, 7.336, 9.576], [6.334, 5.613, 10.488], [1.661, 10.217, 12.781], [7.672, 0.173, 7.449], [0.982, 7.506, 12.293], [0.144, 10.117, 7.656], [0.609, 8.67, 5.488], [5.844, 3.1, 6.786], [0.024, 8.908, 8.737], [0.727, 7.261, 6.288], [7.322, 1.73, 5.263], [0.178, 6.303, 11.612], [9.358, 8.943, 13.047], [3.624, 8.991, 9.441], [1.306, 0.767, 5.731], [0.179, 10.134, 6.026], [5.854, 9.221, 13.61], [0.671, 2.4, 7.704], [9.377, 5.967, 12.603], [3.73, 6.478, 6.555], [7.495, 7.1, 5.528], [6.436, 10.056, 14.934], [7.357, 3.101, 6.169], [9.763, 3.661, 18.415], [0.97, 4.246, 14.6], [7.482, 7.226, 23.309], [0.956, 3.664, 19.577], [2.535, 9.148, 16.093], [8.63, 1.976, 23.737], [3.48, 1.245, 16.754], [8.956, 3.727, 21.924], [0.193, 7.381, 14.928], [5.542, 8.977, 20.042], [3.38, 5.472, 23.735], [0.982, 3.723, 21.731], [0.943, 8.975, 23.69], [1.318, 0.462, 19.667], [9.09, 1.714, 18.22], [8.631, 8.974, 23.737], [6.175, 3.787, 19.413], [6.231, 3.728, 21.724], [6.856, 9.149, 16.904], [6.295, 0.449, 19.589], [6.22, 7.097, 19.669], [7.482, 3.726, 23.311], [3.386, 8.979, 23.733], [6.19, 8.977, 23.678], [4.822, 8.978, 22.204], [4.935, 8.333, 16.759], [10.074, 8.976, 22.215], [3.385, 1.976, 23.733], [10.466, 1.408, 11.761], [3.701, 3.726, 21.916], [1.756, 4.579, 17.696], [7.639, 5.474, 14.435], [7.965, 10.326, 18.233], [3.706, 7.226, 21.924], [5.105, 2.003, 20.07], [4.821, 1.978, 22.204], [7.485, 0.225, 23.31], [0.941, 1.977, 23.692], [10.073, 1.977, 22.216], [2.235, 3.724, 23.314], [8.883, 5.525, 18.35], [4.547, 3.941, 17.993], [8.954, 7.229, 21.919], [6.185, 5.477, 23.681], [2.235, 7.226, 23.315], [6.232, 7.224, 21.722], [0.984, 7.229, 21.73], [10.225, 5.596, 20.057], [3.705, 0.229, 21.917], [4.909, 5.572, 19.901], [7.252, 4.33, 17.71], [2.24, 0.226, 23.316], [0.248, 0.601, 17.972], [8.579, 7.298, 14.164], [2.24, 2.2, 19.525], [10.235, 1.89, 20.136], [2.845, 7.099, 18.51], [0.937, 5.48, 23.682], [7.473, 5.475, 19.899], [8.628, 5.479, 23.734], [4.819, 5.476, 22.206], [0.846, 5.619, 16.015], [6.189, 1.979, 23.677], [9.335, 5.173, 16.332], [2.753, 6.355, 15.739], [7.772, 3.81, 15.749], [5.51, 0.065, 17.797], [8.958, 0.226, 21.924], [0.984, 0.225, 21.735], [6.233, 0.225, 21.724], [1.119, 7.112, 19.618], [10.069, 5.479, 22.21], [3.255, 5.354, 18.585], [8.601, 0.642, 14.184], [0.052, 6.862, 17.86], [7.369, 7.456, 18.087], [0.096, 9.078, 16.832], [0.318, 8.944, 19.948], [5.988, 2.83, 15.852], [4.33, 2.835, 16.438], [4.413, 8.538, 13.94], [8.706, 2.049, 16.28], [7.978, 4.543, 12.747], [8.408, 8.528, 15.803], [2.088, 2.405, 12.906], [2.806, 9.905, 18.831], [8.837, 3.531, 11.43], [8.026, 3.025, 13.836], [0.039, 10.221, 14.902], [5.892, 4.29, 9.666], [2.274, 5.234, 20.085], [3.66, 7.87, 15.494], [0.578, 8.904, 13.511], [3.724, 10.078, 17.333], [3.384, 3.408, 15.045]]}, "structure_after_r2SCAN": {"cell_angstrom": [10.5, 10.5, 29.0], "elements": "O O O O Si O Si O O O O O Si O O Si Si Si O Si Si O O O Si O Si O O Si O O O Si O O O O O Si Si O O Si O O O O O Si Si O O O O O O Si Si O Si O O O Si Si O O Si O O Si O O Hf Hf O O O O O O O O O Hf Hf O Hf O Hf Hf Hf Hf O O Hf O Hf O O O O O O O O Hf Hf O Hf Hf Hf O O O Hf O O O O O O Hf O Hf O O O O O O Hf Hf O O O Hf O O O O Hf Hf Ti Pr O O Pr O O Ti O O Ti O O O O O O O O Ti Ti Ti O", "tags": "10110000110111101011100100001110110111110001000101110100000011100101001011211212112221121211122221221211121222221122222121121111121221211112221211111111111111111111111", "positions_angstrom": [[6.887, 8.117, 13.335], [8.443, 6.073, 7.804], [6.329, 5.183, 11.984], [5.798, 10.353, 12.242], [9.724, 2.888, 8.285], [2.887, 0.908, 7.99], [4.263, 3.494, 6.957], [10.034, 6.24, 5.794], [2.475, 0.987, 10.578], [5.472, 1.872, 10.442], [4.219, 4.968, 6.291], [10.189, 6.701, 10.063], [1.616, 1.201, 11.987], [3.129, 6.596, 10.702], [1.161, 5.045, 11.342], [7.697, 0.242, 5.815], [4.756, 3.27, 9.912], [8.454, 5.959, 6.171], [7.88, 1.143, 11.526], [2.788, 5.186, 11.432], [2.345, 3.81, 13.814], [3.634, 6.554, 8.152], [2.22, 6.694, 5.988], [1.163, 9.491, 9.725], [1.938, 1.7, 6.903], [7.77, 4.581, 5.58], [6.352, 8.117, 6.074], [4.83, 7.526, 5.93], [5.502, 7.017, 9.998], [6.411, 0.605, 10.936], [7.905, 5.864, 10.19], [3.028, 2.708, 6.201], [8.917, 8.852, 9.042], [9.176, 5.733, 9.207], [8.655, 2.882, 7.098], [9.271, 1.848, 9.43], [7.566, 2.309, 19.25], [3.043, 5.057, 13.021], [3.668, 3.932, 10.899], [9.159, 2.069, 11.016], [7.491, 9.409, 8.458], [9.236, 10.458, 5.371], [0.541, 7.594, 7.889], [2.552, 10.363, 9.361], [6.641, 9.567, 5.342], [3.904, 3.24, 8.55], [10.012, 4.357, 8.92], [6.677, 10.049, 9.735], [6.643, 8.289, 7.657], [3.953, 7.385, 9.543], [6.332, 5.675, 10.429], [1.724, 10.286, 12.727], [7.672, 0.173, 7.449], [0.997, 7.581, 12.247], [0.144, 10.117, 7.656], [0.609, 8.67, 5.488], [5.844, 3.1, 6.786], [0.024, 8.908, 8.737], [0.727, 7.261, 6.288], [7.322, 1.73, 5.263], [0.213, 6.36, 11.583], [9.337, 9.036, 12.943], [3.625, 9.032, 9.406], [1.306, 0.767, 5.731], [0.179, 10.134, 6.026], [5.849, 9.336, 13.541], [0.671, 2.4, 7.704], [9.407, 6.043, 12.567], [3.73, 6.478, 6.555], [7.495, 7.1, 5.528], [6.46, 10.198, 14.831], [7.357, 3.101, 6.169], [9.844, 3.817, 18.261], [0.985, 4.355, 14.518], [7.599, 7.398, 23.165], [1.041, 3.823, 19.43], [2.513, 9.263, 16.07], [8.747, 2.148, 23.593], [3.5, 1.358, 16.65], [9.073, 3.9, 21.78], [0.212, 7.524, 14.834], [5.635, 9.138, 19.908], [3.496, 5.645, 23.59], [1.099, 3.896, 21.587], [1.06, 9.148, 23.546], [1.388, 0.623, 19.517], [9.166, 1.87, 18.069], [8.748, 9.146, 23.593], [6.261, 3.94, 19.282], [6.348, 3.9, 21.58], [6.878, 9.299, 16.79], [6.381, 0.611, 19.446], [6.295, 7.249, 19.53], [7.599, 3.898, 23.166], [3.502, 9.152, 23.589], [6.306, 9.15, 23.534], [4.938, 9.15, 22.06], [4.963, 8.478, 16.641], [10.19, 9.149, 22.071], [3.502, 2.149, 23.589], [10.469, 1.478, 11.788], [3.818, 3.898, 21.772], [1.825, 4.746, 17.572], [7.613, 5.581, 14.324], [8.036, 10.479, 18.088], [3.823, 7.399, 21.78], [5.199, 2.164, 19.927], [4.938, 2.15, 22.06], [7.602, 0.397, 23.166], [1.058, 2.15, 23.548], [10.19, 2.149, 22.072], [2.352, 3.897, 23.17], [8.96, 5.673, 18.219], [4.625, 4.091, 17.878], [9.071, 7.402, 21.775], [6.302, 5.649, 23.537], [2.352, 7.398, 23.171], [6.349, 7.397, 21.578], [1.101, 7.401, 21.586], [10.321, 5.76, 19.912], [3.822, 0.401, 21.773], [4.995, 5.731, 19.774], [7.319, 4.477, 17.587], [2.357, 0.398, 23.172], [0.318, 0.741, 17.829], [8.577, 7.407, 14.081], [2.314, 2.359, 19.362], [10.32, 2.062, 19.991], [2.927, 7.261, 18.367], [1.054, 5.653, 23.538], [7.562, 5.649, 19.767], [8.744, 5.651, 23.59], [4.936, 5.648, 22.062], [0.886, 5.774, 15.887], [6.306, 2.151, 23.533], [9.365, 5.345, 16.19], [2.795, 6.472, 15.602], [7.799, 3.948, 15.626], [5.559, 0.217, 17.673], [9.075, 0.398, 21.78], [1.1, 0.397, 21.591], [6.35, 0.398, 21.58], [1.208, 7.28, 19.471], [10.186, 5.652, 22.066], [3.33, 5.508, 18.449], [8.593, 0.77, 14.074], [0.132, 7.02, 17.72], [7.407, 7.612, 17.932], [0.047, 9.219, 16.713], [0.385, 9.104, 19.796], [6.016, 2.956, 15.744], [4.372, 2.949, 16.36], [4.388, 8.712, 13.871], [8.739, 2.175, 16.141], [7.975, 4.643, 12.636], [8.434, 8.687, 15.684], [2.127, 2.483, 12.861], [2.923, 10.057, 18.8], [8.846, 3.597, 11.341], [8.042, 3.139, 13.731], [0.054, 10.355, 14.767], [5.91, 4.363, 9.577], [2.365, 5.398, 19.953], [3.652, 8.019, 15.414], [0.562, 9.022, 13.418], [3.756, 10.21, 17.252], [3.386, 3.511, 15.006]]}, "notes_on_the_results": {"known_limit": "Where our DFT code holds a lanthanide's 4f shell in the core, it uses pslibrary's PAW files with an added f projector. That projector was set by agreement with VASP, so a repeat in VASP isn't wholly independent. "}, "run_times": ["melt and quench of 2 cells with the learned potential PET-MAD, 64 runs (167 atoms): 2,218 to 6,392 s each on 4 vCPUs (AMD EPYC, Intel Xeon).", "r²SCAN relaxation in our DFT code, 128 runs (167 atoms): 130 to 1,013 s each on 16 vCPUs (AMD EPYC, Intel Xeon).", "HSE06 single point in our DFT code, 4 runs (167 atoms): 500 to 757 s each on 16 vCPUs (AMD EPYC)."]}